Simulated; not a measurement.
{"formula": "Ti10CoAs5", "space_group": "I422", "property": "orbital make-up of the electronic states", "method": {"name": "r²SCAN, with Löwdin's projections of the states", "program": "our DFT code", "known_error": "In our tests on 61 crystals, our DFT code and VASP agreed within 0.05 eV on a centre and 1 point on a share nine times in ten, but another choice of orbitals often changes a share by 10 to 60% of itself, and typically moves a centre by 0.1 eV, or by 0.3 for an early metal's d and 0.7 for a metal's p."}, "notes": ["Our DFT code projects the states on free atoms' orbitals, made orthogonal by Löwdin's method, and our own script averages over energy, so counts and shares are approximate.", "A shell's centre is the mean energy of the middle 80% of its filled states, over all its element's atoms, and its marks are the means around their 10% and 90% points. Its count includes its share of the bonds, so a formally empty shell has one too.", "Energies are from the Fermi level, and states are counted down to −12 eV, or −17 for Ti 3d, As 4s and As 4p. A shell may have gaps between its marks, so its centre is a mean and needn't be a level. Weight in a distant band can pull a mark far out, and the centre too.", "Densities of states are of both spins, and are converged to about 5%, except beside narrow peaks and in dips. Those at the Fermi level are averaged over about 0.1 eV, so beside a steep edge they take in its tail.", "The rest of the states lies in shells that aren't named, such as most elements' outer s, or in no orbital, as between the atoms. Most metals' empty p shells aren't projected on, so their neighbours' counts and shares take in part of that weight.", "The remaining notes are on the crystal's structure and ground state.", "r²SCAN puts the magnetic metals Cr, Fe and Co too low in energy beside many of their compounds, so one that has been made can seem unstable, most of all where that element is among its competing phases.", "r²SCAN can give a metal moments that are too large, or that the real one lacks, and can choose the wrong order."], "caution": "The crystal's structure or ground state is in some doubt; see the notes after the results.", "structure": {"cell": {"a": 9.885, "c": 5.032}, "sites": [["Ti", "4c", 0, 0.5, 0], ["Ti", "16k", 0.0777, 0.2165, 0.7534], ["Co", "2a", 0, 0, 0], ["As", "2b", 0, 0, 0.5], ["As", "8j", 0.3387, 0.8387, 0.25]], "relaxed_in": "r²SCAN", "starting_structure": "a calculated one, made by putting other elements into a structure from the Materials Project or the Crystallography Open Database and relaxing it with the learned potential PET-OMat"}, "values": {"filled_shells": {"Ti 3d": {"electrons_per_atom": 3.0, "centre_eV": -1.65, "lower_mark_eV": -5.0, "upper_mark_eV": -0.3}, "Co 3d": {"electrons_per_atom": 7.8, "centre_eV": -2.29, "lower_mark_eV": -3.6, "upper_mark_eV": -0.9}, "As 4s": {"electrons_per_atom": 1.5, "centre_eV": -12.11, "lower_mark_eV": -12.8, "upper_mark_eV": -10.1}, "As 4p": {"electrons_per_atom": 3.9, "centre_eV": -4.29, "lower_mark_eV": -5.9, "upper_mark_eV": -2.6}}, "states_at_the_fermi_level_per_eV_per_atom": 0.67, "mean_states_per_eV_per_atom_in_ranges_from_the_fermi_level": {"−1.5 to 0 eV": 0.97, "−0.3 to 0 eV": 0.78, "0 to 0.3 eV": 0.59, "0 to 1.5 eV": 0.77}, "shares_at_the_fermi_level_percent": {"Ti 3d": 84, "Co 3d": 7, "As 4p": 2, "the rest": 6}, "states_at_the_fermi_level_per_eV_per_atom_of_its_element": {"Ti 3d": 0.89, "Co 3d": 0.77, "As 4s": 0.007, "As 4p": 0.05}}, "ground_state": {"method": "r²SCAN", "program": "our DFT code", "energy_above_hull_meV_per_atom": 29, "magnetic_order": "antiferromagnetic"}, "notes_on_the_results": {"notes": ["Within 1.5 eV of the Fermi level the density of states, per eV and atom and averaged over about 0.1 eV, is highest (1.47) at −0.85 eV. It stays above half of that from −1.33 to −0.08 eV. Within 1.5 eV of the Fermi level it is lowest (0.41) at the lower end of that range.", "The remaining notes are on the crystal's structure and ground state.", "A non-collinear magnetic order, of which none was calculated, is likely to be lower."]}, "run_times": {"this_property": ["Our DFT code, r²SCAN single point with density of states (32 atoms, 100 k-points, 800-point k-mesh for the density of states, spin-polarised): 22 min on 16 vCPUs (AMD EPYC)."]}}